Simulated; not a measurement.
{"formula": "InAlTe3", "space_group": "Cc", "property": "Raman spectrum", "method": {"name": "harmonic modes at Γ, from force constants by displacements in r²SCAN+rVV10, and Born charges and Raman tensors by perturbation theory in r²SCAN, with Placzek's formula for a powder's areas at 532 nm and 300 K, off resonance", "program": "The DFT code, with our own scripts for the modes, their symmetries and their areas", "known_error": "In our tests on 40 insulators, half of 110 measured Raman lines were met within 1.4%, and nine in ten within 7%; the line of largest area was the one that is measured strongest in 8 of 10 crystals (whose spectra we took from memory), and no efficiency was set against a measured one."}, "notes": ["Strongest means of largest area. Widths aren't calculated, and a narrow line may stand taller.", "Only a few kinds of bond are examined in naming a mode's motion, so it may also stretch others.", "Stability away from Γ wasn't calculated.", "The values leave out spin–orbit coupling.", "The remaining notes are on the crystal's structure and ground state.", "The gap in r²SCAN+rVV10 is typically 20 to 30% too narrow, by our tests.", "With spin–orbit coupling a gap in r²SCAN+rVV10 is usually too narrow, so it needn't be nearer the real one than the gap without."], "caution": "Some of these results are doubtful; see the notes after them.", "values": {"lines_allowed_by_symmetry": 27, "strongest_line_cm-1": 109, "strongest_line_percent_of_area": 36, "strongest_line_efficiency_1e-9_per_cm_per_sr": 11000, "total_efficiency_1e-9_per_cm_per_sr": 30000, "lines": [{"frequency_cm-1": 38, "symmetry": "A″", "area_percent_of_strongest": null, "kinetic_energy_and_motion": "Te 69%, In 28%"}, {"frequency_cm-1": 39, "symmetry": "A′", "area_percent_of_strongest": null, "kinetic_energy_and_motion": "Te 67%, In 31%"}, {"frequency_cm-1": 48, "symmetry": "A″", "area_percent_of_strongest": null, "kinetic_energy_and_motion": "Te 90%"}, {"frequency_cm-1": 52, "symmetry": "A′", "area_percent_of_strongest": 48, "kinetic_energy_and_motion": "Te 73%, In 27%"}, {"frequency_cm-1": 60, "symmetry": "A″", "area_percent_of_strongest": 13, "kinetic_energy_and_motion": "Te 67%, In 30%"}, {"frequency_cm-1": 60, "symmetry": "A′", "area_percent_of_strongest": 4, "kinetic_energy_and_motion": "Te 77%, In 18%"}, {"frequency_cm-1": 70, "symmetry": "A″", "area_percent_of_strongest": 11, "kinetic_energy_and_motion": "Te 77%, In 20%"}, {"frequency_cm-1": 75, "symmetry": "A′", "area_percent_of_strongest": 31, "kinetic_energy_and_motion": "Te 84%"}, {"frequency_cm-1": 81, "symmetry": "A″", "area_percent_of_strongest": 9, "kinetic_energy_and_motion": "Te 71%, In 22%"}, {"frequency_cm-1": 88, "symmetry": "A′", "area_percent_of_strongest": 18, "kinetic_energy_and_motion": "Te 75%, In 15%"}, {"frequency_cm-1": 90, "symmetry": "A″", "area_percent_of_strongest": 2, "kinetic_energy_and_motion": "Te 84%"}, {"frequency_cm-1": 109, "symmetry": "A′", "area_percent_of_strongest": 100, "kinetic_energy_and_motion": "Te 96%"}, {"frequency_cm-1": 129, "symmetry": "A″", "area_percent_of_strongest": 1, "kinetic_energy_and_motion": "Te 98%"}, {"frequency_cm-1": 133, "symmetry": "A′", "area_percent_of_strongest": 7, "kinetic_energy_and_motion": "Te 98%"}, {"frequency_cm-1": 136, "symmetry": "A″", "area_percent_of_strongest": "<1", "kinetic_energy_and_motion": "Te 88%"}, {"frequency_cm-1": 153, "symmetry": "A′", "area_percent_of_strongest": 1, "kinetic_energy_and_motion": "Te 56%, In 44%"}, {"frequency_cm-1": 155, "symmetry": "A″", "area_percent_of_strongest": "<1", "kinetic_energy_and_motion": "Te 52%, In 48%"}, {"frequency_cm-1": 162, "symmetry": "A′", "area_percent_of_strongest": 4, "kinetic_energy_and_motion": "In 53%, Te 47%"}, {"frequency_cm-1": 162, "symmetry": "A″", "area_percent_of_strongest": 2, "kinetic_energy_and_motion": "Te 55%, In 45%"}, {"frequency_cm-1": 182, "symmetry": "A″", "area_percent_of_strongest": 3, "kinetic_energy_and_motion": "In 54%, Te 46%"}, {"frequency_cm-1": 184, "symmetry": "A′", "area_percent_of_strongest": 8, "kinetic_energy_and_motion": "In 56%, Te 44%"}, {"frequency_cm-1": 254, "symmetry": "A′", "area_percent_of_strongest": "<1", "kinetic_energy_and_motion": "Al 83%, Te 17%; stretches Al–Te"}, {"frequency_cm-1": 274, "symmetry": "A″", "area_percent_of_strongest": "<1", "kinetic_energy_and_motion": "Al 90%; stretches Al–Te"}, {"frequency_cm-1": 286, "symmetry": "A′", "area_percent_of_strongest": "<1", "kinetic_energy_and_motion": "Al 89%; stretches Al–Te"}, {"frequency_cm-1": 295, "symmetry": "A″", "area_percent_of_strongest": "<1", "kinetic_energy_and_motion": "Al 90%; stretches Al–Te"}, {"frequency_cm-1": 344, "symmetry": "A″", "area_percent_of_strongest": 2, "kinetic_energy_and_motion": "Al 89%; stretches Al–Te"}, {"frequency_cm-1": 348, "symmetry": "A′", "area_percent_of_strongest": 10, "kinetic_energy_and_motion": "Al 89%; stretches Al–Te"}], "optical_modes_by_where_symmetry_allows_them": {"Raman and infrared": "13A′ + 14A″"}, "mean_electronic_permittivity": 8.24}, "structure": {"cell": {"a": 7.405, "b": 13.027, "c": 7.349, "beta": 106.73}, "sites": [["In", "4a", 0, 0.2481, 0], ["Al", "4a", 0.0296, 0.4167, 0.5079], ["Te", "4a", 0.3629, 0.0712, 0.6335], ["Te", "4a", 0.3873, 0.4259, 0.6466], ["Te", "4a", 0.4001, 0.2603, 0.0996]], "relaxed_in": "r²SCAN+rVV10", "starting_structure": "a calculated one, made by putting other elements into a structure from the Materials Project or the Crystallography Open Database and relaxing it with the learned potential PET-OMat"}, "ground_state": {"method": "r²SCAN+rVV10", "program": "dft", "energy_above_hull_meV_per_atom": 0, "magnetic_order": "none"}, "notes_on_the_results": {"notes": ["Its lines under 50 cm⁻¹ aren't counted among the strongest, in the shares or in the efficiencies. They lie close to the laser's own line, and their areas go nearly as the inverse square of an unsure frequency. As calculated, and in percent of the strongest line above 50 cm⁻¹, those areas are 5 at 38, 24 at 39 and 16 at 48 cm⁻¹.", "In the vibration at 109 cm⁻¹, with the largest move of an atom taken as 0.1 Å, the first-order changes of length include +0.02 to +0.04 Å for Al–Te (2.55 to 2.68 Å long, and changing most at 2.68) and +0.03 to +0.06 Å for In–Te (2.74 to 2.85 Å long, and changing most at 2.84).", "For the three strongest lines above 50 cm⁻¹, the sites with at least 15% of the kinetic energy are: Te2 (41%), Te1 (40%) and Te3 (16%) in the A′ line at 109 cm⁻¹; Te2 (44%), In (27%) and Te3 (16%) in the A′ line at 52 cm⁻¹; Te3 (67%) in the A′ line at 75 cm⁻¹. An element's sites are numbered in the structure's order.", "With a least direct gap of only 1.51 eV in r²SCAN+rVV10, the Raman strengths are rough, and in our test a gap of 1.2 eV gave ZnO the wrong strongest line. They grow fast as a gap narrows, so any error in the gap shows in them, and a laser of 2.33 eV that is near the real gap, or above it, gives other strengths, by resonance.", "Polar modes are given at their transverse frequencies, with only the Raman area that is scattered within about 15 cm⁻¹ of those. Their longitudinal and oblique waves scatter at other frequencies, up to 362 cm⁻¹, and are left out of the lines, the total and the shares."]}, "run_times": {"this_property": ["r²SCAN+rVV10 finite-difference Γ-point phonons with their ground state (10 atoms, 45 k-points): 2.2 min on 16 vCPUs (Intel Xeon).", "r²SCAN DFPT permittivity and Born charges with their ground state (10 atoms, 45 k-points, 5×5×5 k-mesh for the density and further k-points of its own for the field's response): 5.2 min on 4 vCPUs (Intel Xeon 6975P-C).", "r²SCAN DFPT Raman tensors and χ⁽²⁾ with their ground state (10 atoms, 3×3×3 k-mesh, 7×7×7 k-mesh for the density and further k-points of its own for the field's response): 16 min on 16 vCPUs (Intel Xeon).", "Together these used 5.1 vCPU-hours."]}}